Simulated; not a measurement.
{"formula": "MoSe2", "space_group": "P6_3/mmc", "property": "the gap in a hybrid whose exact exchange follows the crystal's screening at every distance", "method": {"name": "a range-separated dielectric-dependent hybrid, starting from the crystal as relaxed in r²SCAN+rVV10", "program": "dft", "run_in": "DD-RSH-CAM with spin–orbit coupling", "in_general": "DD-RSH-CAM (Chen et al., 2018, Phys. Rev. Materials 2, 073803) has full exact exchange at short range, and at long range a share 1/ε∞, by r²SCAN. Elements beyond Ni bring spin–orbit coupling, except beside some lanthanides. Zero-point motion is omitted. On 37 semiconductors without O or Cu, at measured cells, its mean error was 0.16 eV, and plain HSE06's 0.22. Many oxides' gaps are 0.5 to 1 eV too wide. The DFT code gives the permittivity, the screening and the levels. Our own scripts fit the range, and find the band edges, taking levels between the k-mesh's points from a like hybrid of shorter range.", "caveats": ["Where a band edge is made of d levels whose shell isn't full, DD-RSH-CAM's gap can be far too wide: by 1 to 3 eV in the monoxides from MnO to NiO (Liu et al., 2020, J. Phys.: Condens. Matter 32, 015502). In our tests it is 0.7 eV too wide in TiO₂, whose shell is empty, and in LiCoO₂, whose cobalt has no moment, it is 6.5 eV where HSE06 gives 4.2."]}, "notes": ["Where a band edge is made of d levels whose shell isn't full, DD-RSH-CAM's gap can be far too wide: by 1 to 3 eV in the monoxides from MnO to NiO (Liu et al., 2020, J. Phys.: Condens. Matter 32, 015502). In our tests it is 0.7 eV too wide in TiO₂, whose shell is empty, and in LiCoO₂, whose cobalt has no moment, it is 6.5 eV where HSE06 gives 4.2."], "caution": "Some of these results are doubtful; see the notes after them.", "structure": {"cell": {"a": 3.305, "c": 13.092}, "sites": [["Mo", "2c", "1/3", "2/3", 0.25], ["Se", "4f", "1/3", "2/3", 0.6234]], "relaxed_in": "r²SCAN+rVV10", "starting_structure": "a calculated one from the Materials Project"}, "values": {"band_gap_by_DD-RSH-CAM_in_eV": 1.35, "excess_of_the_least_direct_gap_over_the_band_gap_by_DD-RSH-CAM_in_eV": 0.38, "electronic_permittivity_by_r²SCAN": 12.9, "inverse_range_of_the_screening_in_Å⁻¹": 1.34}, "notes_on_the_results": {"notes": ["The DFT code calculated the crystal as relaxed in r²SCAN+rVV10, with no atom moved, and made its orbitals self-consistent in the dielectric-dependent hybrid DD-RSH-CAM. Here its share of exact exchange falls from 100% at short range to 7.8% at long range, and the rest is PBE's. The share is half way down when two electrons are 0.36 Å apart.", "The share at long range is the inverse of the electronic permittivity, which by perturbation theory in r²SCAN is 12.9, the mean of the principal values 6.8, 16.0 and 16.0. One share is a rough description of screening that differs so much by direction.", "The inverse range, μ = 1.34 Å⁻¹, is fitted to the screening, as calculated at 524 wavevectors in the random-phase approximation on r²SCAN's bands.", "Band gap in DD-RSH-CAM, with spin–orbit coupling: 1.35 eV, indirect, from Γ to a point near k = (0.18, 0.18, 0). The least direct gap is 1.72 eV, at K. Without the coupling the band gap is 1.36 eV. Here k is in the reciprocal axes of the conventional cell."]}, "run_times": {"this_calculation": ["r²SCAN DFPT permittivity and Born charges with their ground state (6 atoms, 300 k-points, 400-point k-mesh for the field's response in a reduced basis): 2.1 min on 16 vCPUs (Intel Xeon).", "RPA@r²SCAN dielectric matrix at one q-point with its ground state (6 atoms, 9 k-points, 1,112 empty bands, 150 eV screening cutoff): 27 s on 16 vCPUs (Intel Xeon).", "DD-RSH-CAM single point, 2 runs (6 atoms, 128 k-points): 14 to 21 s each on 16 vCPUs (Intel Xeon).", "DD-RSH-CAM's screened stand-in single point with band energies (6 atoms, 128 k-points, bands at 3 k-points): 22 s on 16 vCPUs (AMD EPYC).", "r²SCAN+SOC single point with band energies (6 atoms, 128 k-points, with a search for the band edges over many further k-points): 79 s on 16 vCPUs (Intel Xeon).", "DD-RSH-CAM+SOC single point (6 atoms, 128 k-points): 3.2 min on 16 vCPUs (Intel Xeon).", "DD-RSH-CAM's screened stand-in+SOC single point with band energies (6 atoms, 128 k-points, bands at 2 k-points): 6.7 min on 16 vCPUs (Intel Xeon).", "Together these used 3.9 vCPU-hours."]}}